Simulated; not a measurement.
{"material": "amorphous Ta₀.₇Y₀.₃O₂.₂ on Ge", "family": "amorphous insulators on silicon, germanium and other cubic channels", "design": {"channel": "Ge", "host": "Ta", "guest": "Y", "share": 0.3, "nitrogen": 0}, "what": "one periodic stack of amorphous Ta₀.₇Y₀.₃O₂.₂ and Ge(001), with two interfaces", "formula": "Ta28Y12Ge88O104", "method": "A stack is periodic, with two abrupt interfaces on Ge(001), and has no native oxide, interlayer, hydrogen or fixed charge. The insulator has just enough extra anions to take the electrons of the faces' cut bonds. The insulator was melted and quenched between the faces by the learned potential PET-MAD, with every mass set to 25 u, under restraints that keep the channel whole, its back bonds free of anions, the anions apart and the film unpolarised. Then r²SCAN relaxed it for up to about eight steps at one k-point, with the channel's inner planes held, and lined up the two sides by the potentials at their atoms. The insulator's edges are medians over 6 cells of the glass alone, which PET-MAD quenched and r²SCAN relaxed. They are from PBE0 with 1/ε∞ of exact exchange, in one snapshot of PET-MAD's zero-point and 300 K vibrations. The channel's edges are HSE06's at r²SCAN's lattice, with the valence edge raised as spin–orbit coupling raises r²SCAN's. The code is our DFT code, but for the channel's lattice and spin–orbit shift and the glass's ε∞, which are VASP's.", "check_against_measurements": {"summary": "This method failed its check, against internal photoemission from one group on 12 channels and photoemission from seven groups on silicon. Between channels, a change in the insulator's conduction edge over the channel's valence edge was 0.68 eV off (root mean square), where 0.5 was allowed and predicting no change gives 0.70. A change of insulator was 0.69 eV off for electrons, against 0.64, and 0.87 for holes, against 0.92. Without silica, both were about twice as far off as predicting no change. Against internal photoemission, the conduction edges of insulators other than silica lay 0.5 eV too low on silicon, on average, and 0.5 eV too high on germanium. Barriers for holes were 0.7 eV too high on average, and Al₂O₃'s and HfO₂'s on silicon 0.9 to 2.3 eV too high. Nine of the alloy channels weren't compared, SiGe among them. The channel's gap, which the barrier for electrons subtracts, is unchecked, as are the density, the permittivity and the bonds.", "properties": {}}, "caveats": ["The potential feels no long-range field, and it sets where the ions near the interface end up, and so the interface's dipole. Melting eight pairs again in r²SCAN moved their mean barriers by up to 0.7 eV, and the standard errors leave that out.", "A stack has a gap if r²SCAN gives it over 0.3 eV at its one k-point. The others are averaged in, and the mean is unsound if they are the majority.", "By our own rule, a cell is partly crystallised if its cations' strongest Bragg peak is over half a perfect crystal's. Glassy ones have 0.15 to 0.4 of it, and some lie between.", "The hybrid's gaps of these glasses can miss those of real films by about 2 eV either way. Silica's is 9.9 eV against a measured 8.9 (Afanas'ev and Stesmans, 2000)."], "this_stack": {"electron_barrier_ev": 2.249, "hole_barrier_ev": 2.987, "r2scan_gap_at_one_k_point_ev": 0.423}, "mean_of_all_stacks": {"electron_barrier_ev": 1.886, "hole_barrier_ev": 3.35, "percent_with_a_gap": 100.0}, "partly_crystallised": false, "strongest_bragg_peak_of_the_cations": 0.174, "mean_atom_of_the_channel_faces": {"bonds_to_insulator_anions": 2.062, "bonds_to_insulator_cations": 0.0, "bonds_along_the_face": 0.0, "share_with_under_four_bonds": 0.062}, "largest_force_left_ev_angstrom": 0.161, "quench_ps": 13.8, "structure_from_learned_potential": {"lattice_angstrom": [[11.361, 0.0, 0.0], [0.0, 11.361, 0.0], [0.0, 0.0, 33.121]], "sites_fractional": [["Ge", 0.9969, 0.9657, 0.4347], ["Ge", 0.2928, 0.2743, 0.4356], ["Ge", 0.018, 0.5148, 0.429], ["Ge", 0.2441, 0.7456, 0.4352], ["Ge", 0.4816, 0.9737, 0.4342], ["Ge", 0.7615, 0.2614, 0.4198], ["Ge", 0.5058, 0.4957, 0.4292], ["Ge", 0.7703, 0.7704, 0.4199], ["Ge", 0.1343, 0.3682, 0.3908], ["Ge", 0.3863, 0.1257, 0.3903], ["Ge", 0.13, 0.8678, 0.3869], ["Ge", 0.3779, 0.6302, 0.3895], ["Ge", 0.6263, 0.38, 0.3813], ["Ge", 0.8881, 0.1146, 0.3884], ["Ge", 0.6183, 0.8802, 0.3842], ["Ge", 0.8826, 0.6211, 0.3836], ["Ge", 0.0054, 0.248, 0.3457], ["Ge", 0.2525, 0.0039, 0.3465], ["Ge", 0.004, 0.7512, 0.3424], ["Ge", 0.2511, 0.5007, 0.3459], ["Ge", 0.4996, 0.2481, 0.343], ["Ge", 0.7521, 0.0033, 0.3439], ["Ge", 0.4987, 0.7493, 0.3433], ["Ge", 0.7525, 0.5037, 0.3416], ["Ge", 0.125, 0.125, 0.3001], ["Ge", 0.375, 0.375, 0.3001], ["Ge", 0.125, 0.625, 0.3001], ["Ge", 0.375, 0.875, 0.3001], ["Ge", 0.625, 0.125, 0.3001], ["Ge", 0.875, 0.375, 0.3001], ["Ge", 0.625, 0.625, 0.3001], ["Ge", 0.875, 0.875, 0.3001], ["Ge", 0.0, 0.0, 0.2573], ["Ge", 0.25, 0.25, 0.2573], ["Ge", 0.0, 0.5, 0.2573], ["Ge", 0.25, 0.75, 0.2573], ["Ge", 0.5, 0.0, 0.2573], ["Ge", 0.75, 0.25, 0.2573], ["Ge", 0.5, 0.5, 0.2573], ["Ge", 0.75, 0.75, 0.2573], ["Ge", 0.125, 0.375, 0.2144], ["Ge", 0.375, 0.125, 0.2144], ["Ge", 0.125, 0.875, 0.2144], ["Ge", 0.375, 0.625, 0.2144], ["Ge", 0.625, 0.375, 0.2144], ["Ge", 0.875, 0.125, 0.2144], ["Ge", 0.625, 0.875, 0.2144], ["Ge", 0.875, 0.625, 0.2144], ["Ge", 0.0, 0.25, 0.1715], ["Ge", 0.25, 0.0, 0.1715], ["Ge", 0.0, 0.75, 0.1715], ["Ge", 0.25, 0.5, 0.1715], ["Ge", 0.5, 0.25, 0.1715], ["Ge", 0.75, 0.0, 0.1715], ["Ge", 0.5, 0.75, 0.1715], ["Ge", 0.75, 0.5, 0.1715], ["Ge", 0.125, 0.125, 0.1286], ["Ge", 0.375, 0.375, 0.1286], ["Ge", 0.125, 0.625, 0.1286], ["Ge", 0.375, 0.875, 0.1286], ["Ge", 0.625, 0.125, 0.1286], ["Ge", 0.875, 0.375, 0.1286], ["Ge", 0.625, 0.625, 0.1286], ["Ge", 0.875, 0.875, 0.1286], ["Ge", 0.0051, 0.9971, 0.0846], ["Ge", 0.2527, 0.2453, 0.0857], ["Ge", 0.0059, 0.4957, 0.0824], ["Ge", 0.2457, 0.7487, 0.084], ["Ge", 0.5031, 0.0022, 0.0846], ["Ge", 0.7427, 0.2574, 0.0844], ["Ge", 0.4998, 0.4977, 0.0848], ["Ge", 0.7491, 0.755, 0.0864], ["Ge", 0.1493, 0.3744, 0.0398], ["Ge", 0.3774, 0.1223, 0.0409], ["Ge", 0.13, 0.8736, 0.0369], ["Ge", 0.3707, 0.619, 0.0436], ["Ge", 0.6196, 0.3821, 0.0366], ["Ge", 0.878, 0.1319, 0.0478], ["Ge", 0.6303, 0.8804, 0.0421], ["Ge", 0.8688, 0.633, 0.0428], ["Ge", 0.0048, 0.2475, 0.0039], ["Ge", 0.2948, 0.9636, 0.9965], ["Ge", 0.9685, 0.7784, 0.9954], ["Ge", 0.2868, 0.5013, 0.9863], ["Ge", 0.4735, 0.266, 0.9945], ["Ge", 0.7739, 0.0004, 0.0018], ["Ge", 0.4994, 0.7494, 0.0054], ["Ge", 0.7135, 0.5505, 0.9977], ["O", 0.7938, 0.7061, 0.8816], ["Ta", 0.6205, 0.092, 0.9128], ["Ta", 0.3765, 0.1105, 0.708], ["O", 0.3336, 0.6623, 0.857], ["Ta", 0.1069, 0.7645, 0.6053], ["Ta", 0.2002, 0.9405, 0.8184], ["Ta", 0.6785, 0.1072, 0.5028], ["O", 0.1161, 0.5945, 0.5886], ["O", 0.8317, 0.3181, 0.8882], ["O", 0.2143, 0.1161, 0.5565], ["O", 0.2245, 0.9086, 0.8739], ["O", 0.3752, 0.3081, 0.8239], ["O", 0.982, 0.4985, 0.4811], ["O", 0.0669, 0.7843, 0.7028], ["O", 0.8808, 0.9008, 0.9762], ["O", 0.6638, 0.1813, 0.4509], ["Ta", 0.2134, 0.2837, 0.5388], ["O", 0.4134, 0.8823, 0.5475], ["Y", 0.7225, 0.0887, 0.7417], ["O", 0.5321, 0.153, 0.6929], ["O", 0.5249, 0.44, 0.9025], ["Y", 0.3002, 0.5105, 0.5884], ["Ta", 0.448, 0.8779, 0.7482], ["Y", 0.5137, 0.2416, 0.5937], ["O", 0.69, 0.2498, 0.7802], ["O", 0.5915, 0.6158, 0.8694], ["Ta", 0.914, 0.3452, 0.5059], ["Ta", 0.202, 0.3249, 0.6981], ["Ta", 0.6302, 0.4954, 0.6645], ["O", 0.2724, 0.0928, 0.8384], ["O", 0.2453, 0.9989, 0.7007], ["O", 0.213, 0.4635, 0.531], ["O", 0.5166, 0.7283, 0.7616], ["O", 0.5735, 0.1742, 0.5364], ["O", 0.7471, 0.595, 0.6466], ["O", 0.9546, 0.7531, 0.6229], ["Ta", 0.7699, 0.2341, 0.8338], ["O", 0.917, 0.7312, 0.523], ["O", 0.5671, 0.9927, 0.4779], ["O", 0.0933, 0.0649, 0.7941], ["O", 0.7948, 0.5273, 0.9526], ["O", 0.6128, 0.8291, 0.8292], ["Ta", 0.9985, 0.3201, 0.8743], ["O", 0.5603, 0.4025, 0.6245], ["O", 0.6054, 0.6559, 0.978], ["O", 0.8271, 0.3188, 0.6311], ["O", 0.7094, 0.7207, 0.4664], ["O", 0.5357, 0.1846, 0.9534], ["O", 0.3287, 0.7719, 0.7191], ["Y", 0.9189, 0.05, 0.9192], ["O", 0.0639, 0.3078, 0.6663], ["O", 0.1495, 0.9191, 0.6324], ["O", 0.4659, 0.0175, 0.8969], ["Y", 0.2012, 0.2412, 0.8003], ["Ta", 0.8172, 0.1632, 0.6469], ["O", 0.4042, 0.8576, 0.9817], ["O", 0.9825, 0.6929, 0.9466], ["O", 0.1196, 0.3091, 0.5888], ["O", 0.6575, 0.7619, 0.5454], ["O", 0.2724, 0.4668, 0.6918], ["Y", 0.0981, 0.6299, 0.5153], ["Ta", 0.514, 0.7873, 0.5738], ["O", 0.5186, 0.4602, 0.7662], ["Ta", 0.6303, 0.7844, 0.8805], ["O", 0.2504, 0.0183, 0.9487], ["Y", 0.8884, 0.6905, 0.6806], ["O", 0.8614, 0.4284, 0.7599], ["O", 0.9269, 0.3823, 0.9892], ["O", 0.7089, 0.5996, 0.7845], ["O", 0.6152, 0.9236, 0.7559], ["Ta", 0.5713, 0.0154, 0.6503], ["O", 0.1242, 0.3933, 0.841], ["O", 0.2349, 0.7514, 0.4882], ["O", 0.773, 0.9704, 0.5194], ["O", 0.8093, 0.2141, 0.5137], ["O", 0.9041, 0.9848, 0.7363], ["O", 0.0366, 0.1655, 0.8799], ["O", 0.2514, 0.5476, 0.7882], ["O", 0.2338, 0.7184, 0.6429], ["O", 0.8226, 0.0796, 0.8042], ["O", 0.3502, 0.9053, 0.4501], ["O", 0.4662, 0.9411, 0.6922], ["O", 0.3631, 0.3637, 0.9751], ["O", 0.0827, 0.9877, 0.4765], ["O", 0.7047, 0.3996, 0.8307], ["O", 0.9504, 0.101, 0.6254], ["Ta", 0.206, 0.838, 0.6843], ["O", 0.9496, 0.5006, 0.6828], ["Ta", 0.6759, 0.4359, 0.7718], ["O", 0.0085, 0.1441, 0.9655], ["O", 0.9219, 0.2793, 0.8207], ["O", 0.0867, 0.6574, 0.8564], ["Ta", 0.4285, 0.3168, 0.8753], ["O", 0.4461, 0.0826, 0.6228], ["O", 0.134, 0.8174, 0.5531], ["O", 0.0575, 0.2748, 0.509], ["O", 0.1345, 0.5387, 0.9725], ["O", 0.3252, 0.873, 0.7909], ["O", 0.4337, 0.6471, 0.5801], ["O", 0.2932, 0.2359, 0.7397], ["Ta", 0.4356, 0.598, 0.8976], ["O", 0.5725, 0.2174, 0.8725], ["Y", 0.9795, 0.426, 0.6131], ["O", 0.0637, 0.3671, 0.926], ["O", 0.3529, 0.3283, 0.5709], ["Y", 0.1443, 0.1238, 0.6195], ["O", 0.6718, 0.1309, 0.6161], ["O", 0.5086, 0.5822, 0.6844], ["O", 0.281, 0.211, 0.6642], ["O", 0.8515, 0.3544, 0.4488], ["Y", 0.3911, 0.5815, 0.7368], ["O", 0.728, 0.0291, 0.6777], ["O", 0.7584, 0.7537, 0.7225], ["Ta", 0.9331, 0.3666, 0.7164], ["O", 0.0667, 0.8519, 0.8048], ["O", 0.7463, 0.0856, 0.957], ["O", 0.3926, 0.3932, 0.4411], ["O", 0.8698, 0.868, 0.4494], ["O", 0.8996, 0.4299, 0.5529], ["O", 0.7611, 0.1106, 0.8785], ["O", 0.8501, 0.2194, 0.7042], ["Ta", 0.6949, 0.7645, 0.7729], ["Ta", 0.9388, 0.9652, 0.788], ["Ta", 0.3082, 0.0469, 0.8956], ["Y", 0.241, 0.9394, 0.5133], ["O", 0.0831, 0.3325, 0.7432], ["O", 0.6916, 0.4168, 0.7109], ["O", 0.324, 0.216, 0.9025], ["O", 0.4844, 0.761, 0.9081], ["O", 0.2772, 0.2298, 0.4858], ["O", 0.6649, 0.9253, 0.9105], ["O", 0.3184, 0.4625, 0.8794], ["O", 0.9705, 0.8781, 0.8899], ["O", 0.3589, 0.5904, 0.9486], ["O", 0.5706, 0.8685, 0.6203], ["O", 0.8323, 0.834, 0.7977], ["O", 0.1215, 0.6283, 0.4415], ["Ta", 0.7828, 0.8054, 0.5098], ["Ta", 0.9846, 0.4928, 0.9507], ["Ta", 0.2141, 0.5512, 0.8411], ["O", 0.9386, 0.5255, 0.8939], ["Y", 0.7311, 0.4951, 0.8883], ["Ta", 0.96, 0.7188, 0.8888], ["O", 0.4179, 0.0505, 0.7586]]}, "structure_after_r2scan": {"lattice_angstrom": [[11.361, 0.0, 0.0], [0.0, 11.361, 0.0], [0.0, 0.0, 33.121]], "sites_fractional": [["Ge", 0.9884, 0.9673, 0.434], ["Ge", 0.2765, 0.2686, 0.4348], ["Ge", 0.0161, 0.5194, 0.4279], ["Ge", 0.247, 0.7506, 0.4353], ["Ge", 0.4772, 0.9716, 0.4329], ["Ge", 0.7435, 0.2667, 0.4205], ["Ge", 0.4931, 0.4882, 0.4439], ["Ge", 0.7654, 0.7707, 0.4195], ["Ge", 0.1263, 0.3691, 0.3899], ["Ge", 0.3807, 0.1252, 0.3905], ["Ge", 0.1261, 0.8689, 0.3857], ["Ge", 0.3813, 0.6233, 0.3904], ["Ge", 0.6093, 0.3947, 0.3833], ["Ge", 0.8775, 0.12, 0.3887], ["Ge", 0.6147, 0.8786, 0.3835], ["Ge", 0.8767, 0.6213, 0.3836], ["Ge", 0.0008, 0.247, 0.3453], ["Ge", 0.2517, 0.0028, 0.3456], ["Ge", 0.0013, 0.7491, 0.3425], ["Ge", 0.2508, 0.5005, 0.3467], ["Ge", 0.4989, 0.25, 0.3441], ["Ge", 0.7499, 0.0022, 0.3439], ["Ge", 0.4956, 0.7453, 0.3433], ["Ge", 0.7485, 0.5, 0.3419], ["Ge", 0.125, 0.125, 0.3001], ["Ge", 0.375, 0.375, 0.3001], ["Ge", 0.125, 0.625, 0.3001], ["Ge", 0.375, 0.875, 0.3001], ["Ge", 0.625, 0.125, 0.3001], ["Ge", 0.875, 0.375, 0.3001], ["Ge", 0.625, 0.625, 0.3001], ["Ge", 0.875, 0.875, 0.3001], ["Ge", 0.0, 0.0, 0.2573], ["Ge", 0.25, 0.25, 0.2573], ["Ge", 0.0, 0.5, 0.2573], ["Ge", 0.25, 0.75, 0.2573], ["Ge", 0.5, 0.0, 0.2573], ["Ge", 0.75, 0.25, 0.2573], ["Ge", 0.5, 0.5, 0.2573], ["Ge", 0.75, 0.75, 0.2573], ["Ge", 0.125, 0.375, 0.2144], ["Ge", 0.375, 0.125, 0.2144], ["Ge", 0.125, 0.875, 0.2144], ["Ge", 0.375, 0.625, 0.2144], ["Ge", 0.625, 0.375, 0.2144], ["Ge", 0.875, 0.125, 0.2144], ["Ge", 0.625, 0.875, 0.2144], ["Ge", 0.875, 0.625, 0.2144], ["Ge", 0.0, 0.25, 0.1715], ["Ge", 0.25, 0.0, 0.1715], ["Ge", 0.0, 0.75, 0.1715], ["Ge", 0.25, 0.5, 0.1715], ["Ge", 0.5, 0.25, 0.1715], ["Ge", 0.75, 0.0, 0.1715], ["Ge", 0.5, 0.75, 0.1715], ["Ge", 0.75, 0.5, 0.1715], ["Ge", 0.125, 0.125, 0.1286], ["Ge", 0.375, 0.375, 0.1286], ["Ge", 0.125, 0.625, 0.1286], ["Ge", 0.375, 0.875, 0.1286], ["Ge", 0.625, 0.125, 0.1286], ["Ge", 0.875, 0.375, 0.1286], ["Ge", 0.625, 0.625, 0.1286], ["Ge", 0.875, 0.875, 0.1286], ["Ge", 0.0047, 0.9965, 0.0849], ["Ge", 0.2539, 0.2441, 0.0858], ["Ge", 0.0063, 0.4938, 0.0828], ["Ge", 0.2454, 0.7484, 0.0845], ["Ge", 0.5039, 0.0012, 0.0859], ["Ge", 0.7431, 0.2563, 0.0852], ["Ge", 0.4986, 0.4971, 0.0852], ["Ge", 0.7512, 0.7533, 0.0871], ["Ge", 0.1461, 0.3706, 0.0402], ["Ge", 0.38, 0.1205, 0.0416], ["Ge", 0.1282, 0.8717, 0.0364], ["Ge", 0.3666, 0.6162, 0.0439], ["Ge", 0.6184, 0.3792, 0.0372], ["Ge", 0.8766, 0.1305, 0.0481], ["Ge", 0.6302, 0.8781, 0.0438], ["Ge", 0.8697, 0.6295, 0.0432], ["Ge", 0.0023, 0.2446, 0.0046], ["Ge", 0.2958, 0.9626, 0.9984], ["Ge", 0.9653, 0.7733, 0.9961], ["Ge", 0.2746, 0.4913, 0.9901], ["Ge", 0.4741, 0.2632, 0.9951], ["Ge", 0.7718, 0.9966, 0.0039], ["Ge", 0.4979, 0.7477, 0.0087], ["Ge", 0.71, 0.5492, 0.0002], ["O", 0.7804, 0.7095, 0.8821], ["Ta", 0.6194, 0.088, 0.9134], ["Ta", 0.357, 0.1297, 0.6984], ["O", 0.3152, 0.6611, 0.8607], ["Ta", 0.0818, 0.7693, 0.6024], ["Ta", 0.1805, 0.9453, 0.8207], ["Ta", 0.6663, 0.1092, 0.5029], ["O", 0.0992, 0.5974, 0.5876], ["O", 0.8196, 0.3223, 0.8879], ["O", 0.2011, 0.124, 0.5582], ["O", 0.2133, 0.9138, 0.8759], ["O", 0.3778, 0.3004, 0.8223], ["O", 0.9761, 0.4995, 0.4796], ["O", 0.0411, 0.808, 0.6996], ["O", 0.8784, 0.8977, 0.9791], ["O", 0.6453, 0.1883, 0.452], ["Ta", 0.1968, 0.2883, 0.5386], ["O", 0.398, 0.8898, 0.5478], ["Y", 0.6995, 0.1033, 0.7432], ["O", 0.5256, 0.1557, 0.701], ["O", 0.5161, 0.4377, 0.9046], ["Y", 0.2844, 0.5161, 0.5864], ["Ta", 0.4199, 0.8959, 0.7482], ["Y", 0.494, 0.2473, 0.594], ["O", 0.6713, 0.2635, 0.7811], ["O", 0.5779, 0.6153, 0.8706], ["Ta", 0.8999, 0.3499, 0.5049], ["Ta", 0.18, 0.3506, 0.6968], ["Ta", 0.6159, 0.5011, 0.664], ["O", 0.2584, 0.0951, 0.8394], ["O", 0.2236, 0.0256, 0.6838], ["O", 0.2014, 0.4699, 0.5289], ["O", 0.4924, 0.7424, 0.7594], ["O", 0.562, 0.1668, 0.539], ["O", 0.7238, 0.6086, 0.6456], ["O", 0.93, 0.7531, 0.62], ["Ta", 0.7477, 0.241, 0.8358], ["O", 0.9003, 0.7314, 0.5235], ["O", 0.5599, 0.9908, 0.4771], ["O", 0.0794, 0.0713, 0.7937], ["O", 0.7862, 0.5226, 0.9545], ["O", 0.5929, 0.8298, 0.8304], ["Ta", 0.9878, 0.3156, 0.8711], ["O", 0.5447, 0.4055, 0.6247], ["O", 0.6014, 0.6529, 0.9806], ["O", 0.8053, 0.3383, 0.6342], ["O", 0.6998, 0.7238, 0.4655], ["O", 0.5338, 0.1843, 0.9526], ["O", 0.2992, 0.7967, 0.7177], ["Y", 0.9159, 0.0475, 0.9212], ["O", 0.0429, 0.3305, 0.6646], ["O", 0.1159, 0.9257, 0.6265], ["O", 0.4637, 0.0199, 0.8934], ["Y", 0.2068, 0.2375, 0.7969], ["Ta", 0.7992, 0.1812, 0.6488], ["O", 0.4048, 0.8567, 0.9845], ["O", 0.9721, 0.6896, 0.9475], ["O", 0.105, 0.3213, 0.5879], ["O", 0.6405, 0.7678, 0.5451], ["O", 0.2485, 0.4939, 0.692], ["Y", 0.088, 0.6337, 0.513], ["Ta", 0.499, 0.796, 0.5742], ["O", 0.5048, 0.4727, 0.7643], ["Ta", 0.6149, 0.7829, 0.8813], ["O", 0.259, 0.0207, 0.9502], ["Y", 0.8634, 0.7077, 0.6799], ["O", 0.8458, 0.4441, 0.7623], ["O", 0.92, 0.3755, 0.9893], ["O", 0.6888, 0.6146, 0.7844], ["O", 0.5833, 0.9439, 0.7594], ["Ta", 0.5626, 0.023, 0.6541], ["O", 0.1185, 0.3864, 0.8392], ["O", 0.2295, 0.7536, 0.4882], ["O", 0.7635, 0.9735, 0.5185], ["O", 0.7963, 0.2177, 0.5131], ["O", 0.8873, 0.0006, 0.7373], ["O", 0.0212, 0.1612, 0.8783], ["O", 0.243, 0.5524, 0.7881], ["O", 0.2095, 0.7325, 0.6411], ["O", 0.7979, 0.0898, 0.8054], ["O", 0.346, 0.8988, 0.4482], ["O", 0.4501, 0.9491, 0.6917], ["O", 0.3601, 0.3576, 0.978], ["O", 0.0757, 0.9895, 0.4755], ["O", 0.6873, 0.4106, 0.8316], ["O", 0.9319, 0.122, 0.6267], ["Ta", 0.1809, 0.8552, 0.6799], ["O", 0.9268, 0.5209, 0.6839], ["Ta", 0.6608, 0.4481, 0.7729], ["O", 0.0115, 0.1424, 0.9658], ["O", 0.9007, 0.2867, 0.8204], ["O", 0.0737, 0.6524, 0.8556], ["Ta", 0.4267, 0.3156, 0.8743], ["O", 0.4247, 0.1068, 0.6352], ["O", 0.1169, 0.8178, 0.5501], ["O", 0.0431, 0.277, 0.5084], ["O", 0.1223, 0.5333, 0.9729], ["O", 0.3051, 0.876, 0.7933], ["O", 0.4178, 0.6573, 0.5822], ["O", 0.2789, 0.2561, 0.7341], ["Ta", 0.4222, 0.5936, 0.8997], ["O", 0.577, 0.22, 0.871], ["Y", 0.9626, 0.4407, 0.6119], ["O", 0.0479, 0.366, 0.9232], ["O", 0.3391, 0.3361, 0.5697], ["Y", 0.1283, 0.1322, 0.6211], ["O", 0.6515, 0.1441, 0.6197], ["O", 0.493, 0.5849, 0.684], ["O", 0.2632, 0.2432, 0.6604], ["O", 0.8325, 0.361, 0.4494], ["Y", 0.3751, 0.5964, 0.7358], ["O", 0.7157, 0.0356, 0.6792], ["O", 0.729, 0.7712, 0.7213], ["Ta", 0.9089, 0.3851, 0.7166], ["O", 0.0402, 0.8627, 0.8096], ["O", 0.7425, 0.0799, 0.9589], ["O", 0.3742, 0.3886, 0.4344], ["O", 0.8646, 0.8686, 0.4486], ["O", 0.8827, 0.4338, 0.5519], ["O", 0.7589, 0.1097, 0.8809], ["O", 0.8309, 0.2317, 0.7056], ["Ta", 0.6682, 0.778, 0.7724], ["Ta", 0.9181, 0.9788, 0.7891], ["Ta", 0.3056, 0.0476, 0.8961], ["Y", 0.2282, 0.9404, 0.5132], ["O", 0.0617, 0.3498, 0.7413], ["O", 0.6841, 0.4296, 0.711], ["O", 0.3243, 0.2169, 0.9023], ["O", 0.4718, 0.7571, 0.9105], ["O", 0.2652, 0.2335, 0.4863], ["O", 0.6554, 0.9213, 0.9127], ["O", 0.3157, 0.457, 0.876], ["O", 0.9628, 0.8739, 0.8941], ["O", 0.3456, 0.5771, 0.9497], ["O", 0.5537, 0.8869, 0.6193], ["O", 0.8072, 0.8497, 0.7958], ["O", 0.1185, 0.6325, 0.4406], ["Ta", 0.7682, 0.8077, 0.5097], ["Ta", 0.9738, 0.4885, 0.9511], ["Ta", 0.2032, 0.5493, 0.8406], ["O", 0.9239, 0.5306, 0.895], ["Y", 0.7199, 0.4978, 0.8902], ["Ta", 0.9479, 0.7149, 0.8892], ["O", 0.3562, 0.0577, 0.7516]]}, "definitions": "The barrier for holes is the channel's valence edge less the insulator's, and that for electrons is the insulator's conduction edge less the channel's. By our own rule, the glass's valence edge passes over one filled level for every 20 anions, which in oxides usually puts it 0.2 to 0.7 eV under the highest, and with nitrogen can put it further. Its conduction edge passes over up to as many empty levels that are spread over fewer than ten atoms.", "run_times": ["r²SCAN and HSE06 on the channel's crystal in our DFT code (8 atoms): 44 s on 16 vCPUs (Intel Xeon).", "melt, quench and vibrations of the glass with PET-MAD, 6 runs (96 atoms): 1,650 to 1,811 s each on 4 vCPUs (AMD EPYC).", "r²SCAN relaxation of the glass in our DFT code, 6 runs (96 atoms): 253 to 549 s each on 16 vCPUs (AMD EPYC, Intel Xeon).", "levels of the glass in our DFT code, once with HSE06 and twice with dielectric-dependent PBE0, 6 runs (96 atoms): 205 to 773 s each on 16 vCPUs (AMD EPYC, Intel Xeon).", "melt and quench of the insulator on the channel with PET-MAD, 10 runs (232 atoms): 1,030 to 1,178 s each on 16 vCPUs (AMD EPYC).", "r²SCAN relaxation of the stack in our DFT code, 10 runs (232 atoms): 278 to 1,105 s each on 16 vCPUs (AMD EPYC, Intel Xeon)."]}